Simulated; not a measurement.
{"formula": "Ba5SnI4", "space_group": "I4/m", "property": "Mössbauer parameters", "of": {"nucleus": "119Sn"}, "method": {"name": "r²SCAN+rVV10", "program": "dft", "known_error": "In our tests its isomer shifts missed 27 measured ones by 0.12 mm/s on average, and its splittings were typically a quarter off, and too large for tin(II)."}, "notes": ["The parameters are for atoms at rest. Velocities are for the γ ray of 23.87 keV. The splitting has the sign of eQVzz, for the excited level's tabulated quadrupole moment Q of −132 mb (Stone, IAEA, INDC(NDS)-0833, 2021).", "The isomer shift is against CaSnO₃ or SnO₂, from the density at the nucleus by a straight line that is fitted to the measured shifts of 27 sites. How well it ranks similar crystals hasn't been tested.", "Spin–orbit coupling is left out, which can move the gradients at and beside Sn and I. In our tests it moved some heavy elements' by next to nothing, and Bi's in Bi₂Se₃ by over half."], "values": {"sites": {"Sn": {"isomer_shift_mm_per_s": 1.99, "quadrupole_splitting_mm_per_s": -0.42, "Vzz_1e21_V_per_m2": 5.08, "asymmetry": 0, "Vzz_axis": "along c (towards a neighbouring Ba)"}}}, "structure": {"cell": {"a": 11.117, "c": 6.997}, "sites": [["Ba", "2a", 0, 0, 0], ["Ba", "8h", 0.2153, 0.3998, 0], ["Sn", "2b", 0, 0, 0.5], ["I", "8h", 0.0946, 0.6933, 0]], "relaxed_in": "r²SCAN+rVV10", "starting_structure": "a calculated one from the Alexandria database"}, "ground_state": {"method": "r²SCAN+rVV10", "program": "dft", "energy_above_hull_meV_per_atom": 0, "magnetic_order": "none"}, "notes_on_the_results": {"notes": ["By Löwdin's projections, Sn's valence shell holds 1.39 s and 3.30 p electrons, of which the p orbital along the axis of Vzz holds 1.07 electrons, and the two across it 1.11 each on average. These counts move charge from anions to cations, so they compare only between sites with like neighbours, and to about 0.03 electron. In our tests an imbalance of under 0.2 electron followed the gradient poorly. In a few test crystals an s electron was worth about +3.6 mm/s of shift, and a p electron −0.4."]}, "run_times": {"this_property": ["r²SCAN+rVV10 single point with electric field gradients, 2 runs (10 atoms): 26 s (500 k-points) and 41 s (1,215 k-points) on 16 vCPUs (Intel Xeon).", "r²SCAN+rVV10 single point (10 atoms, 256 k-points): 12 s on 16 vCPUs (AMD EPYC).", "Together these used 21 vCPU-minutes."]}}